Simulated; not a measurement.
{"formula": "La2Au6Ge3", "space_group": "P-62m", "property": "electron–phonon coupling and superconductivity", "method": {"name": "An attempt at harmonic phonons and their coupling to the electrons by linear response in r²SCAN, without spin–orbit coupling", "program": "dft", "known_error": "In our tests, several metals that have been made had an imaginary phonon in PBEsol, and of the 48 that didn't, three had one in r²SCAN."}, "values": {"electron_phonon_coupling_lambda": null, "superconducting_temperature_K": null}, "structure": {"cell": {"a": 7.796, "c": 4.483}, "sites": [["La", "2c", "1/3", "2/3", 0], ["Au", "3f", 0.2078, 0, 0], ["Au", "3g", 0.6767, 0, 0.5], ["Ge", "3g", 0.3527, 0, 0.5]], "relaxed_in": "r²SCAN", "starting_structure": "a calculated one from the Alexandria database"}, "ground_state": {"method": "r²SCAN", "program": "dft", "energy_above_hull_meV_per_atom": 18, "magnetic_order": "none"}, "notes_on_the_results": {"notes": ["No value is given. In r²SCAN it has an imaginary harmonic phonon, of 3.0i meV at q = (0.5, 0, 0) in the reciprocal axes of the cell that is given. The crystal may distort, or be held by its atoms' own motion, or the functional may be wrong. A mode this small can also come from too few k-points. In that phonon, Au has 85% of the atoms' mean square displacement and La 13%. That displacement is 100% in the plane of a and b. Of the mean square motion between Au and its nearest neighbours (Ge), 1% is along the bonds and the rest across them. Spin–orbit coupling is left out, which may matter with Au."]}, "run_times": {"this_property": ["r²SCAN single point, 2 runs (11 atoms): 8 s (45 k-points) and 31 s (539 k-points) on 4 vCPUs (Intel Xeon).", "r²SCAN relaxation (11 atoms, 225 k-points, 2 steps): 13 s on 16 vCPUs (Intel Xeon).", "r²SCAN DFPT electron–phonon coupling with its ground state, Boltzmann resistivity and Eliashberg equations, stopped early after an imaginary phonon (11 atoms, 96 k-points, 12-point q-mesh): 2.8 min on 60 vCPUs (Intel Xeon).", "Together these used 2.9 vCPU-hours."]}}